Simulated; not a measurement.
{"formula": "EuBr3·6H2O", "space_group": "P2/c", "property": "orbital make-up of the electronic states", "method": {"name": "r²SCAN+rVV10, with Löwdin's projections of the states", "program": "our DFT code", "known_error": "In our tests on 61 crystals, our DFT code and VASP agreed within 0.05 eV on a centre and 1 point on a share nine times in ten, but another choice of orbitals often changes a share by 10 to 60% of itself, and typically moves a centre by 0.1 eV, or by 0.3 for an early metal's d and 0.7 for a metal's p."}, "notes": ["Our DFT code projects the states on free atoms' orbitals, made orthogonal by Löwdin's method, and our own script averages over energy, so counts and shares are approximate.", "A shell's centre is the mean energy of the middle 80% of its filled states, over all its element's atoms, and its marks are the means around their 10% and 90% points. Its count includes its share of the bonds, so a formally empty shell has one too.", "What a shell has below the lowest energy that is counted, as in the 2s bands of N, O and F, is left out, so its count can be short.", "Energies are from the valence-band top, and states are counted down to −12 eV. A shell may have gaps between its marks, so its centre is a mean and needn't be a level. Weight in a distant band can pull a mark far out, and the centre too.", "The shares of the highest filled and the lowest empty state are means over any states that are degenerate with them. Those within 0.3 eV can differ, since a flatter band nearby can outweigh that state.", "The rest of the states lies in shells that aren't named, such as most elements' outer s, or in no orbital, as between the atoms. Most metals' empty p shells aren't projected on, so their neighbours' counts and shares take in part of that weight.", "The d shell of Eu is wide enough to take in part of the neighbours' states, so its weight in the filled states can be too high.", "These states are calculated without spin–orbit coupling, which would split Br 4p and Eu 4f.", "The remaining notes are on the crystal's structure and ground state.", "r²SCAN puts Eu's filled 4f levels too high, which narrows the gap of a compound of divalent Eu or closes it, and its volume can be 5% too small. It also binds trivalent Eu too weakly, by about 0.6 eV for each Eu atom beyond its usual error, in our test against measurement.", "Beside the open 4f shell of trivalent Ce, Eu or Yb, the gap in r²SCAN+rVV10 usually opens at the 4f levels, and was 4 to 8 times too narrow in our tests on five oxides.", "r²SCAN+rVV10 can choose the wrong magnetic order, or give one to a crystal that really has none."], "caution": "The crystal's structure or ground state is in some doubt; see the notes after the results.", "values": {"filled_shells": {"Eu 5d": {"electrons_per_atom": 1.1, "centre_eV": -3.01, "lower_mark_eV": -5.8, "upper_mark_eV": -0.7}, "Eu 4f": {"electrons_per_atom": 6.2, "centre_eV": -1.09, "lower_mark_eV": -1.7, "upper_mark_eV": -0.5}, "O 2p": {"electrons_per_atom": 4.9, "centre_eV": -4.15, "lower_mark_eV": -7.5, "upper_mark_eV": -1.4}, "H 1s": {"electrons_per_atom": 0.4, "centre_eV": -6.72, "lower_mark_eV": -7.8, "upper_mark_eV": -3.4}, "Br 4p": {"electrons_per_atom": 5.5, "centre_eV": -0.54, "lower_mark_eV": -1.5, "upper_mark_eV": -0.2}}, "shares_within_0.3_eV_of_the_valence_band_top_percent": {"Br 4p": 84, "O 2p": 9, "Eu 4f": 5, "H 1s": 1, "the rest": 1}, "shares_within_0.3_eV_of_the_conduction_band_bottom_percent": {"Eu 4f": 83, "Br 4p": 11, "O 2p": 4, "Eu 5d": 1, "the rest": 1}, "shares_of_the_highest_filled_state_percent": {"Br 4p": 84, "O 2p": 8, "Eu 4f": 6, "H 1s": 1}, "shares_of_the_lowest_empty_state_percent": {"Eu 4f": 86, "Br 4p": 9, "O 2p": 4, "the rest": 1}, "other_spins_edge_below_the_valence_band_top_eV": 0.07, "other_spins_edge_above_the_conduction_band_bottom_eV": 3.98, "top_and_bottom_have_opposite_spins": false}, "structure": {"cell": {"a": 8.026, "b": 6.736, "c": 12.452, "beta": 127.16}, "sites": [["Eu", "2e", 0, 0.169, 0.25], ["O", "4g", 0.0524, 0.4251, 0.1404], ["O", "4g", 0.2739, 0.0715, 0.2306], ["O", "4g", 0.3285, 0.3148, 0.434], ["H", "4g", 0.0322, 0.4536, 0.8908], ["H", "4g", 0.1935, 0.4707, 0.1778], ["H", "4g", 0.2532, 0.1018, 0.1463], ["H", "4g", 0.3319, 0.0622, 0.7535], ["H", "4g", 0.3667, 0.3408, 0.5235], ["H", "4g", 0.4563, 0.2642, 0.4509], ["Br", "2f", 0.5, 0.6355, 0.25], ["Br", "4g", 0.2002, 0.1595, 0.9469]], "relaxed_in": "r²SCAN+rVV10", "starting_structure": "a measured one from the Crystallography Open Database"}, "ground_state": {"method": "r²SCAN+rVV10", "program": "our DFT code", "energy_above_hull_meV_per_atom": 0, "magnetic_order": "ferromagnetic", "kind_of_order_is_decided_in_this_method": false}, "notes_on_the_results": {"notes": ["The remaining notes are on the crystal's structure and ground state.", "Its Eu has a moment of about 6 μB, which marks it as trivalent, or nearly so. The real trivalent ion has no moment in its ground state, since its orbital moment, which is left out here, cancels its spin. r²SCAN+rVV10 also puts its one empty majority-spin 4f level at or just above the Fermi level, which closes any real gap or makes it far too narrow.", "The magnetic order is undecided, since the lowest states are too close to rank with confidence."]}, "run_times": {"this_property": ["Our DFT code, r²SCAN+rVV10 single point with density of states (44 atoms, 60 k-points, 378-point k-mesh for the density of states, spin-polarised): 5.6 min on 16 vCPUs (Intel Xeon)."]}}